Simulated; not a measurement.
{"material": "amorphous SiO₂/largely crystalline HfO₂ with an oxide layer of 75% V and 25% Zr", "family": "dipole layers between amorphous silica and largely crystalline hafnia", "design": {"dopant": "Zr", "codopant": "V", "share": 75}, "added_cations_1e14_per_cm2": {"V": 5.44, "Zr": 1.81}, "method": "Learned potentials made this structure. NEP89 quenched the two films, and PET-MAD relaxed them, and then, with every mass set to 25 u, melted the middle of the stack at 5000 K, held it at 3200 K for 4.5 ps, cooled it to 1400 K in 9 ps and then to 100 K, and relaxed it. r²SCAN at 500 eV (PAW, Γ point, dipole correction) then relaxed it for up to 12 steps, towards 0.12 eV/Å. Atoms tagged 0 stayed where the potentials put them, and those tagged 2 moved as one body. The undoped stacks' and crystalline oxides' values were calculated beforehand in the DFT code, with the same PAW files. A threshold shift is the vacuum step of a blank, which is the same stack with a layer of HfO₂, less this stack's.", "check_against_measurements": "This method missed its check: for six elements, differences between mean shifts were 0.32 V off, where 0.25 was allowed and predicting no change gives 0.44. That supports a large change's direction, and not its size. The other quantities are unchecked. No measured shift was compared for V. No measured shift was compared for Zr.", "limits": "There is no silicon channel, gate metal or fixed charge, and the layer was put at the interface by hand. The potentials have no explicit long-range electrostatics. PET-MAD's energies favour large dipoles more than r²SCAN's do, so it probably exaggerates differences between layers. The slab's free faces can set its gap. The melt's height is fixed by an assumed volume for each oxide, which the added thickness mostly repeats.", "note": "This is one small glass. Its step scatters from glass to glass by 0.6 to 1.2 V, depending on the layer, so only the mean of many is a prediction. A state's shares are as the DFT code divides it among the atoms, and another division would give other shares.", "zero_of_the_shifts": "The blank only adds HfO₂ to HfO₂, which should shift nothing, yet its vacuum step lies 0.26 ± 0.05 V from that of the stack with no layer, for an unknown cause. So the zero of these shifts is unsure by about that much, and those from the blank were mostly more negative than the measured ones. This layer's mean shift is negative from the blank and positive from the stack with no layer, so the calculation doesn't show which way it moves a threshold.", "threshold_shift_of_all_cells_V": {"mean": -0.141, "standard_error": 0.065, "cells": 125, "mean_from_the_stack_with_no_layer": 0.126}, "r2SCAN": {"vacuum_step_hafnia_less_silica_eV": -2.131, "slab_gap_eV": 2.867, "highest_filled_state_shares": {"Si": 0.01, "O": 0.95, "Hf": 0.0, "Zr": 0.01, "V": 0.03}, "lowest_empty_state_shares": {"Si": 0.0, "O": 0.28, "Hf": 0.02, "Zr": 0.0, "V": 0.69}, "threshold_shift_V": 0.658, "largest_force_left_eV_per_angstrom": 0.097, "dopants": {"V": {"effective_coordination_number": 3.82, "oxygen_bond_angstrom": 1.711, "share_of_its_oxygens_on_Si": 0.17, "share_of_its_oxygens_on_Hf": 0.39}, "Zr": {"effective_coordination_number": 4.78, "oxygen_bond_angstrom": 2.043, "share_of_its_oxygens_on_Si": 0.2, "share_of_its_oxygens_on_Hf": 0.1}}, "Si_O_Si_bridges": 45, "oxygens_on_one_Si": 6, "O_O_bonds": 0}, "structure_from_the_learned_potentials": {"cell_angstrom": [10.5, 10.5, 30.0], "elements": "Si Si O O O O O Si O O Si O O O Si O O O Si O O Si Si O O O O Si O O O O Si O Si O Si O Si O O O O O Si O Si Si Si O O Si Si O O O O O O Si O O O O O Si O Si Si O Si O O O O Hf O Hf Hf Hf O O O O O O Hf Hf Hf O O O Hf Hf Hf O O O O O Hf O O O O Hf Hf O O Hf O Hf O O O Hf Hf O O O Hf Hf O O Hf O Hf Hf O Hf O Hf O O O O O O O O O O O O Zr O O O V O V V O V V O O O O O O O O O O O O Zr O O V", "tags": "000111010100000011001001000110110001111011011111100000000101101100010110222122122112112112122112112122221111222212121212121111222122111111112222111111111111111111111111111", "positions_angstrom": [[7.484, 8.54, 6.228], [7.099, 0.85, 6.216], [1.597, 6.34, 5.885], [8.342, 6.186, 17.224], [5.592, 4.265, 12.196], [8.355, 10.371, 11.478], [4.735, 9.194, 8.894], [1.457, 7.907, 11.086], [6.748, 2.186, 5.35], [0.322, 0.612, 10.984], [2.865, 2.581, 6.353], [6.34, 3.605, 7.46], [8.898, 7.745, 6.274], [1.711, 3.65, 5.916], [1.023, 4.974, 6.527], [5.766, 0.5, 7.116], [3.02, 4.358, 12.825], [8.07, 4.646, 11.854], [5.43, 6.338, 5.991], [4.28, 2.982, 5.713], [7.08, 2.309, 11.117], [6.027, 9.98, 8.366], [9.657, 0.68, 8.046], [10.026, 2.998, 11.487], [5.428, 6.012, 7.606], [2.886, 7.628, 7.842], [1.308, 4.886, 8.129], [4.138, 3.629, 11.935], [1.484, 6.477, 10.33], [9.919, 5.189, 6.335], [6.751, 0.336, 9.491], [10.315, 5.479, 12.647], [6.574, 5.019, 8.243], [10.076, 2.051, 8.841], [5.82, 3.424, 5.919], [1.71, 2.663, 10.175], [7.008, 0.682, 11.03], [4.155, 2.101, 12.465], [2.632, 4.047, 14.369], [6.456, 7.503, 5.562], [3.826, 1.064, 10.125], [9.898, 5.035, 9.994], [7.07, 8.876, 7.776], [2.037, 7.716, 12.568], [6.815, 3.921, 11.204], [6.542, 4.657, 9.789], [9.632, 4.572, 11.52], [4.189, 0.685, 11.693], [9.741, 9.943, 10.71], [3.097, 2.569, 7.952], [2.08, 8.963, 5.756], [1.762, 10.338, 6.586], [2.645, 7.499, 6.238], [8.332, 1.097, 7.236], [2.472, 10.2, 8.03], [7.482, 9.965, 5.416], [10.321, 6.966, 8.286], [2.457, 8.809, 10.192], [4.007, 6.961, 5.548], [0.55, 5.837, 9.206], [9.92, 9.452, 17.269], [2.395, 1.121, 5.832], [9.455, 9.972, 9.108], [3.964, 3.658, 10.311], [0.201, 0.15, 6.916], [9.241, 6.435, 7.165], [7.943, 5.784, 7.856], [0.242, 2.099, 10.357], [3.154, 8.936, 8.764], [10.438, 8.546, 11.133], [3.168, 2.454, 9.551], [5.884, 4.93, 5.264], [5.602, 4.224, 22.72], [5.604, 7.725, 22.713], [8.13, 0.731, 22.914], [0.268, 7.938, 20.601], [8.127, 7.729, 22.911], [4.346, 0.724, 24.297], [5.545, 0.83, 20.52], [9.595, 4.227, 24.309], [2.876, 7.722, 22.904], [3.877, 4.439, 15.355], [6.802, 5.919, 21.096], [0.355, 0.738, 22.716], [9.521, 2.37, 20.573], [1.532, 6.096, 21.024], [4.347, 4.223, 24.303], [8.058, 2.458, 19.176], [2.876, 9.493, 18.459], [5.636, 2.477, 24.677], [6.948, 4.203, 19.155], [0.351, 4.225, 22.726], [9.596, 7.728, 24.298], [2.679, 6.244, 19.191], [0.291, 4.27, 20.611], [3.196, 2.47, 24.732], [1.515, 9.533, 21.137], [1.506, 2.387, 21.019], [0.387, 9.479, 24.66], [9.222, 1.722, 17.759], [1.764, 9.475, 23.193], [0.353, 7.724, 22.715], [2.88, 0.728, 22.907], [3.197, 9.473, 24.718], [1.452, 7.942, 18.919], [0.106, 0.582, 20.673], [5.494, 4.162, 20.644], [2.419, 0.421, 16.782], [8.446, 5.983, 24.731], [9.599, 0.729, 24.301], [5.606, 0.735, 22.718], [1.76, 2.475, 23.206], [2.422, 2.428, 14.648], [5.635, 9.476, 24.665], [1.898, 4.25, 19.43], [7.012, 5.977, 23.202], [2.669, 2.284, 19.295], [8.127, 4.228, 22.923], [6.29, 4.374, 16.58], [3.197, 5.978, 24.729], [5.548, 7.622, 20.53], [7.014, 9.479, 23.201], [1.247, 5.693, 17.502], [8.13, 5.463, 14.58], [0.266, 0.867, 16.99], [6.804, 2.471, 21.107], [4.344, 7.722, 24.292], [1.759, 5.972, 23.205], [8.448, 9.478, 24.729], [7.991, 5.959, 19.247], [0.386, 5.98, 24.677], [7.012, 2.479, 23.208], [4.297, 9.024, 17.162], [1.304, 2.748, 17.438], [6.234, 9.483, 21.03], [5.718, 0.126, 11.836], [9.58, 6.209, 20.436], [9.511, 9.464, 20.427], [6.17, 6.97, 15.743], [1.215, 0.59, 18.948], [8.448, 2.477, 24.736], [5.635, 5.976, 24.669], [0.388, 2.474, 24.68], [2.876, 4.224, 22.92], [5.444, 8.906, 15.62], [4.343, 10.474, 14.693], [3.806, 0.458, 19.44], [4.234, 2.595, 20.642], [7.255, 5.742, 15.986], [4.053, 5.875, 17.607], [4.56, 4.42, 16.939], [2.962, 8.878, 13.586], [9.937, 0.26, 15.178], [0.377, 4.27, 17.442], [3.434, 1.2, 15.509], [1.474, 5.051, 14.76], [9.832, 7.823, 14.962], [4.12, 3.393, 18.221], [3.821, 8.073, 19.614], [7.501, 9.387, 15.681], [9.662, 4.266, 18.816], [6.79, 7.472, 19.042], [9.948, 4.287, 16.069], [4.3, 5.728, 20.364], [6.706, 1.068, 18.977], [1.933, 9.188, 14.764], [3.141, 10.182, 12.355], [10.182, 5.866, 14.566], [4.596, 2.015, 16.222], [4.344, 8.013, 14.162], [9.235, 9.293, 15.716]]}, "structure_after_r2SCAN": {"cell_angstrom": [10.5, 10.5, 30.0], "elements": "Si Si O O O O O Si O O Si O O O Si O O O Si O O Si Si O O O O Si O O O O Si O Si O Si O Si O O O O O Si O Si Si Si O O Si Si O O O O O O Si O O O O O Si O Si Si O Si O O O O Hf O Hf Hf Hf O O O O O O Hf Hf Hf O O O Hf Hf Hf O O O O O Hf O O O O Hf Hf O O Hf O Hf O O O Hf Hf O O O Hf Hf O O Hf O Hf Hf O Hf O Hf O O O O O O O O O O O O Zr O O O V O V V O V V O O O O O O O O O O O O Zr O O V", "tags": "000111010100000011001001000110110001111011011111100000000101101100010110222122122112112112122112112122221111222212121212121111222122111111112222111111111111111111111111111", "positions_angstrom": [[7.484, 8.54, 6.228], [7.099, 0.85, 6.216], [1.597, 6.34, 5.885], [8.35, 6.525, 17.385], [5.615, 4.274, 12.196], [8.345, 10.388, 11.488], [4.735, 9.194, 8.894], [1.455, 7.929, 11.093], [6.748, 2.186, 5.35], [0.305, 0.643, 10.996], [2.865, 2.581, 6.353], [6.34, 3.605, 7.46], [8.898, 7.745, 6.274], [1.711, 3.65, 5.916], [1.023, 4.974, 6.527], [5.766, 0.5, 7.116], [3.102, 4.568, 12.877], [8.077, 4.68, 11.879], [5.43, 6.338, 5.991], [4.28, 2.982, 5.713], [7.13, 2.347, 11.073], [6.027, 9.98, 8.366], [9.657, 0.68, 8.046], [10.046, 3.04, 11.504], [5.428, 6.012, 7.606], [2.886, 7.628, 7.842], [1.308, 4.886, 8.129], [4.122, 3.741, 11.946], [1.493, 6.495, 10.345], [9.919, 5.189, 6.335], [6.733, 0.323, 9.512], [10.295, 5.543, 12.691], [6.574, 5.019, 8.243], [10.076, 2.051, 8.841], [5.82, 3.424, 5.919], [1.707, 2.684, 10.177], [7.015, 0.725, 11.031], [4.046, 2.215, 12.482], [2.685, 4.374, 14.434], [6.456, 7.503, 5.562], [3.862, 1.148, 10.137], [9.911, 5.074, 10.028], [7.07, 8.876, 7.776], [1.998, 7.797, 12.61], [6.839, 3.949, 11.201], [6.545, 4.682, 9.793], [9.64, 4.613, 11.556], [4.193, 0.806, 11.712], [9.734, 9.968, 10.717], [3.097, 2.569, 7.952], [2.08, 8.963, 5.756], [1.762, 10.338, 6.586], [2.645, 7.499, 6.238], [8.332, 1.097, 7.236], [2.472, 10.2, 8.03], [7.482, 9.965, 5.416], [10.321, 6.966, 8.286], [2.47, 8.819, 10.205], [4.007, 6.961, 5.548], [0.561, 5.849, 9.211], [9.936, 9.82, 17.388], [2.395, 1.121, 5.832], [9.45, 9.982, 9.118], [3.919, 3.754, 10.322], [0.201, 0.15, 6.916], [9.241, 6.435, 7.165], [7.943, 5.784, 7.856], [0.236, 2.128, 10.361], [3.154, 8.936, 8.764], [10.436, 8.57, 11.14], [3.167, 2.52, 9.554], [5.884, 4.93, 5.264], [5.641, 4.654, 22.891], [5.643, 8.154, 22.885], [8.169, 1.161, 23.085], [0.342, 8.358, 20.761], [8.166, 8.159, 23.082], [4.384, 1.154, 24.468], [5.596, 1.257, 20.67], [9.634, 4.656, 24.48], [2.914, 8.151, 23.076], [3.894, 4.804, 15.458], [6.861, 6.341, 21.263], [0.394, 1.167, 22.887], [9.578, 2.777, 20.718], [1.6, 6.53, 21.185], [4.386, 4.652, 24.474], [8.12, 2.884, 19.323], [2.941, 9.901, 18.586], [5.674, 2.906, 24.848], [7.0, 4.627, 19.309], [0.39, 4.654, 22.897], [9.635, 8.157, 24.469], [2.755, 6.658, 19.335], [0.357, 4.693, 20.761], [3.235, 2.9, 24.903], [1.581, 9.954, 21.309], [1.567, 2.79, 21.187], [0.426, 9.909, 24.831], [9.264, 2.147, 17.893], [1.803, 9.905, 23.364], [0.392, 8.153, 22.887], [2.918, 1.157, 23.078], [3.236, 9.902, 24.889], [1.52, 8.352, 19.072], [0.182, 0.999, 20.834], [5.569, 4.589, 20.82], [2.379, 0.727, 16.855], [8.485, 6.412, 24.902], [9.638, 1.158, 24.472], [5.645, 1.164, 22.889], [1.799, 2.904, 23.377], [2.443, 2.771, 14.758], [5.674, 9.905, 24.836], [1.969, 4.663, 19.623], [7.051, 6.407, 23.374], [2.728, 2.697, 19.451], [8.166, 4.658, 23.094], [6.307, 4.736, 16.702], [3.236, 6.407, 24.9], [5.609, 8.052, 20.685], [7.053, 9.909, 23.372], [1.35, 6.059, 17.655], [8.168, 5.826, 14.713], [0.277, 1.224, 17.121], [6.857, 2.904, 21.276], [4.383, 8.152, 24.464], [1.798, 6.402, 23.376], [8.487, 9.908, 24.9], [8.044, 6.382, 19.408], [0.425, 6.409, 24.848], [7.05, 2.908, 23.379], [4.341, 9.427, 17.257], [1.337, 3.144, 17.595], [6.276, 9.912, 21.2], [5.722, 0.265, 11.892], [9.646, 6.633, 20.588], [9.589, 9.886, 20.591], [6.208, 7.348, 15.903], [1.273, 0.99, 19.093], [8.487, 2.907, 24.908], [5.674, 6.406, 24.84], [0.426, 2.904, 24.851], [2.915, 4.653, 23.091], [5.458, 9.279, 15.694], [4.377, 10.843, 14.786], [3.876, 0.88, 19.554], [4.297, 3.03, 20.771], [7.286, 6.108, 16.121], [4.108, 6.281, 17.727], [4.576, 4.817, 17.047], [2.932, 8.986, 13.588], [9.987, 0.612, 15.305], [0.434, 4.668, 17.57], [3.435, 1.521, 15.612], [1.531, 5.41, 14.773], [9.853, 8.156, 15.056], [4.119, 3.78, 18.312], [3.903, 8.489, 19.736], [7.543, 9.744, 15.756], [9.735, 4.683, 18.967], [6.865, 7.907, 19.216], [10.039, 4.724, 16.168], [4.37, 6.145, 20.506], [6.776, 1.482, 19.154], [1.941, 9.431, 14.751], [3.179, 10.254, 12.366], [10.22, 6.182, 14.559], [4.569, 2.346, 16.363], [4.368, 8.302, 14.262], [9.273, 9.632, 15.815]]}, "run_times": ["melt and quench of 2 cells with the learned potential PET-MAD, 64 runs (171 atoms): 2,370 to 6,006 s each on 4 vCPUs (AMD EPYC, Intel Xeon).", "r²SCAN relaxation, 128 runs (171 atoms): 114 to 1,258 s each on 16 vCPUs (AMD EPYC, Intel Xeon).", "HSE06 single point, 3 runs (171 atoms): 1,173 to 1,382 s each on 16 vCPUs (Intel Xeon)."]}